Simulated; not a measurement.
{"formula": "Mg4Cu2Zn3", "space_group": "C2/m", "property": "relaxed structure and formation energy", "method": {"name": "r²SCAN", "program": "dft", "known_error": "On alloys and other crystals with few anions or none in our tests, it missed measured formation enthalpies by 0.05 eV per atom and volumes by 1.5% on average. Its competing phases and elements may have used any of our builds. Put on one zero, their energies agreed within 0.13 meV per atom in nine of ten, but about one magnetic run in fifty ended in another state."}, "notes": ["A learned potential took the relaxation's first steps, and DFT finished it. No distortion of lower symmetry was looked for, except any that an order of spins or orbitals brings, so the crystal may be unstable against one.", "The hull is built from a list of measured and predicted phases of these elements, in the same method. Most of those were relaxed by a learned potential and then loosely by DFT, which in a few left the potential's cell as it was.", "In our tests the cohesive energies of 22 transition metals missed by 0.4 eV per atom on average, and a compound carries its elements' errors in proportion.", "The states at the Fermi level are averaged over about 0.1 eV.", "A label such as Mg1 counts that element's sites, in the structure's order.", "The formation energy is relative to hcp Mg, fcc Cu and hcp Zn.", "Our list of phases has no other structure of this formula, so none was compared."], "values": {"formation_energy_eV_per_atom": -0.079, "energy_above_hull_meV_per_atom": 92, "cohesive_energy_eV_per_atom": 2.2, "band_gap_eV": 0.0, "states_at_fermi_level_per_eV_per_atom": 0.26, "unenhanced_sommerfeld_coefficient_mJ_per_K2_per_mol_of_atoms": 0.62, "density_g_per_cm3": 4.63, "volume_Å3_per_atom": 16.75, "magnetic_order": "none", "dimensions_of_bonding": 3, "is_polar": false, "nearest_neighbours_Å": {"Cu–Zn": 2.51, "Mg–Cu": 2.6}, "neighbours": {"Mg1": "3 Cu (1 at 2.67 and 2 at 2.96 Å), 5 Zn at 2.80 to 3.12 Å and 5 Mg (2 at 3.01, 1 at 3.08 and 2 at 3.29 Å)", "Mg2": "3 Cu (1 at 2.60, 1 at 2.62 and 1 at 2.87 Å), 4 Zn (2 at 2.71 and 2 at 3.04 Å) and 4 Mg (1 at 2.89, 2 at 3.01 and 1 at 3.08 Å)", "Cu": "4 Zn (2 at 2.51 and 2 at 2.56 Å), 6 Mg at 2.60 to 2.96 Å and 1 Cu at 2.88 Å", "Zn1": "4 Cu at 2.56 Å, 2 Zn at 2.65 Å and 6 Mg (2 at 2.90 and 4 at 3.04 Å)", "Zn2": "2 Cu at 2.51 Å, 1 Zn at 2.65 Å and 6 Mg at 2.71 to 3.12 Å"}, "lowest_mixture_of_other_formulas": [{"formula": "MgCuZn", "space_group": "Imma", "share_of_atoms": 0.5, "formation_energy_eV_per_atom": -0.208, "structure_is_from": "the Materials Project"}, {"formula": "Mg2CuZn3", "space_group": "R-3m", "share_of_atoms": 0.333, "formation_energy_eV_per_atom": -0.198, "structure_is_from": "Alexandria"}, {"formula": "Mg", "share_of_atoms": 0.167}], "energy_above_that_mixture_meV_per_atom": 92}, "structure": {"cell": {"a": 13.279, "b": 4.231, "c": 5.47, "beta": 101.21}, "sites": [["Mg", "4i", 0.2186, 0, 0.2035], ["Mg", "4i", 0.4119, 0, 0.6198], ["Cu", "4i", 0.4056, 0, 0.0922], ["Zn", "2a", 0, 0, 0], ["Zn", "4i", 0.1317, 0, 0.6938]], "relaxed_in": "r²SCAN", "before_relaxation": {"source": "a calculated one from the Alexandria database", "space_group": "C2/m", "cell": {"a": 13.684, "b": 4.288, "c": 5.419, "beta": 100.73}, "sites": [["Mg", "4i", 0.2187, 0, 0.2088], ["Mg", "4i", 0.4132, 0, 0.6213], ["Cu", "4i", 0.4034, 0, 0.0984], ["Zn", "2a", 0, 0, 0], ["Zn", "4i", 0.1349, 0, 0.6895]]}}, "notes_on_the_results": {"notes": ["No lower state came from starting with parallel spins."]}, "run_times": {"relaxation_and_ground_state": ["The learned potential PET-MAD, first guess at the structure, which DFT may not use (9 atoms): 12 s on 4 vCPUs (AMD EPYC).", "r²SCAN single point, 2 runs (9 atoms): 9 s (240 k-points, light settings) and 14 s (72 k-points, spin-polarised) on 4 vCPUs (AMD EPYC).", "r²SCAN single point, 3 runs (9 atoms): from 9 s (240 k-points, spin-polarised, light settings) to 12 s (588 k-points) on 16 vCPUs (AMD EPYC), summing to 30 s.", "r²SCAN relaxation, 2 runs (9 atoms): 13 s (288 k-points, 6 steps) and 17 s (588 k-points, 5 steps) on 16 vCPUs (AMD EPYC).", "r²SCAN single point with band energies (9 atoms, 324 k-points, bands at 404 k-points): 15 s on 16 vCPUs (AMD EPYC).", "Together these used 22 vCPU-minutes."]}}